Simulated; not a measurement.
{"fragment": "OH", "formula": "HO", "covered_by": "PF3*, 4 in the cell, or 3.6 a nm²", "face": "Mo(110)", "about": "Part of a network of reactions for the thermal atomic layer deposition of Mo on itself. The slab was cut from the crystal at rev-vdW-DF2's lattice (a = 3.149 Å), and is 6.7 Å thick, with its lowest 50% of atoms held. In rev-vdW-DF2's tests of this slab with Cl, CO and an adatom, a finer k-mesh than the energies' moved an energy of adsorption by up to 0.03 eV (1.5%), a wider cell (where the site was the same) by 0.02 eV (0.8%), and more held layers by 0.02 eV (0.9%), where the percentages are of those energies' mean size. ", "method": "Plane-wave PAW DFT in our DFT code. rev-vdW-DF2 made the structures and vibrations, from starts that learned potentials proposed, and r²SCAN+rVV10, optB88-vdW and RPBE are single points on those structures. optB88-vdW is close kin to rev-vdW-DF2, so their agreement shows little. RPBE has no dispersion, so it binds large fragments too weakly, to the slab and to each other. A star marks what is adsorbed. Energies are electronic, with no zero-point energy unless they say so. PET-MAD ran with D3 dispersion. The slab is Mo64, with its lowest 32 atoms held, in a cell of 1.12 nm² by 22.5 Å, with a dipole correction. Its k-mesh is 2×2 shifted for structures and 3×3 for energies, which are extrapolated from a Gaussian smearing of 0.2 eV. Each energy had a search for lower electronic states. rev-vdW-DF2's also tested for a magnet, and the other methods have spin only where it found one. In a bond or a structure the slab's atoms are marked (s) and the layer's (l), and z is from the slab's highest atom under the layer alone. Atoms count as bonded within 1.22 times the sum of their covalent radii plus 0.1 Å, and hollows of different stacking aren't told apart. Wavenumbers are with the slab held still, so by the reduced mass the stretch of a bond to one of its atoms is too low, by up to about half where that atom is much the lighter. The layer is held still too, so the stretch of a heavy atom's bond to one of its light atoms can be several times too low. The layer's copies are spectators, and whatever the equation names is added to them. Every structure has that same count, which stay whole on the slab but are arranged anew, and its energy is taken against the layer alone, as its own search arranged it, which needn't be the lowest way. What is added can squeeze the spectators into the rest of a small cell, which can cost more than on a wide face at this coverage. Only a metal atom that is added, bare or in a complex, may bond to spectators, and not if one of its ligands is their like. Any other bond to one counts as another species, and so as another step. Whether such a layer would form, or last at a process's temperature, isn't tested here.", "the_layer_alone_in_rev-vdW-DF2": {"copies_by_their_bonds": {"P to 2 Mo": 4}}, "known_errors": ["Against 9 binding energies of H, O and small molecules on Ru, Rh and Ir, derived from measurements, the mean absolute error was 0.33 eV (29% of the mean size) in rev-vdW-DF2, 0.49 (43%) in r²SCAN+rVV10, 0.33 (29%) in optB88-vdW and 0.29 (25%) in RPBE. In rev-vdW-DF2, all of them were too strong. RPBE's error is mostly that of NH₃ and two alkanes, which it binds too weakly or not at all. In rev-vdW-DF2, 7 differences between them of over 0.2 eV (0.61 on average) were 25% off, and 100% had the right sign. So rev-vdW-DF2 missed our pass mark (0.2 eV and 25%, with differences under 50% off and 85% right in sign). Trends between faces are barely tested. No measured case had a halogen, a precursor or a large ligand, or was on Mo or a compound.", "That check is of clean faces. Among spectators only two values were checked, water's binding among O on Ru and CO's barrier to burning among O on Rh (with 0.44 of a layer, against the measured 0.5), and the mean absolute error was 0.18 eV (20% of the mean size) in rev-vdW-DF2, 0.33 (37%) in r²SCAN+rVV10, 0.18 (21%) in optB88-vdW and 0.27 (30%) in RPBE. These are too few for a pass.", "A lower arrangement may exist. A fragment that is no step's reactant has seldom had such a start.", "Of 161 random states and tops on covered faces, a search twice as long from another seed found one lower by over 0.1 eV for 29 (18%), by 1.12 eV at most, and only a higher one for 25. It found one for 1 of the 2 that had none.", "In 14 random cases with no spin in the narrower cells, VASP's r²SCAN+rVV10 gave the saddles' heights over their two ends within 0.008 eV of this program's on average (1.0% of their mean size), and 0.04 eV at worst."], "search": "The learned potential PET-MAD relaxed 72 starts, and then 32 changes to the lowest. Another learned potential relaxed the lowest again. DFT relaxed 5 of the proposed structures.", "reaction": "H2O(g) → OH* + 0.5 H2(g)", "its_energy_eV": {"covered": {"rev-vdW-DF2": -1.58, "r²SCAN+rVV10": -1.69, "optB88-vdW": -1.64, "RPBE": -1.12, "range": "0.57 eV, 38% of their mean size (0.11 eV without RPBE)", "signs": "agree"}, "clean": {"rev-vdW-DF2": -1.41, "r²SCAN+rVV10": -1.56, "optB88-vdW": -1.47, "RPBE": -0.88}}, "rise_from_the_clean_face_eV": {"rev-vdW-DF2": -0.17, "r²SCAN+rVV10": -0.13, "optB88-vdW": -0.17, "RPBE": -0.24, "range": "0.11 eV, 62% of their mean size (0.04 eV without RPBE)", "signs": "agree"}, "in_rev-vdW-DF2": {"bonded": "O to 3 Mo", "bonded_on_the_clean_face": "O to 3 Mo", "bonds_to_the_slab_Å": {"O1–Mo(s)": [2.11, 2.21, 2.21]}, "own_bonds_Å": {"O1–H2": 0.98}, "bader_charge_e": -0.58, "bader_charges_e": {"O1": -1.2, "H2": 0.61}, "work_function_eV": {"the_layer_alone": 5.43, "with_it": 5.38}, "wavenumbers_cm-1": "270 314 464 596 629 3579", "to_the_nearest_spectators_Å": ["H2–F(l) 2.33", "H2–F(l) 2.58", "H2–F(l) 2.61"], "structure_Å": "O1 0.00 0.00 1.36; H2 -0.02 -0.02 2.34; Mo(s) -0.22 -1.72 0.00; Mo(s) -1.28 0.89 -0.05; Mo(s) 1.57 0.74 -0.01; F(l) 1.22 -1.75 3.28; F(l) 1.00 2.18 3.21; F(l) -1.87 -1.62 3.25"}, "run_times": ["a search for a fragment's layers with the learned potential PET-MAD (100 atoms): 1,724 s on 16 vCPUs (AMD EPYC).", "anneals by molecular dynamics, and relaxations with a learned potential, and not DFT (80 atoms): 136 s on one shared H100.", "relaxations with a learned potential, and not DFT, 2 runs (80 to 82 atoms): 2 s each on one shared H100.", "rev-vdW-DF2 relaxation of a slab in our DFT code, 9 runs (80 to 82 atoms): 126 to 425 s each on 16 vCPUs (AMD EPYC, Intel Xeon).", "rev-vdW-DF2 single point on a slab in our DFT code, with a search for lower electronic states, 3 runs (80 to 82 atoms): 33 to 270 s each on 16 vCPUs (AMD EPYC).", "a search for a fragment's poses with the learned potential PET-MAD (66 atoms): 62 s on 16 vCPUs (AMD EPYC).", "a search for a fragment's poses among spectators with the learned potential PET-MAD (82 atoms): 303 s on 16 vCPUs (Intel Xeon).", "r²SCAN+rVV10 single point on a slab in our DFT code, with a search for lower electronic states, 2 runs (80 to 82 atoms): 118 to 143 s each on 16 vCPUs (AMD EPYC).", "optB88-vdW single point on a slab in our DFT code, with a search for lower electronic states, 2 runs (80 to 82 atoms): 39 to 69 s each on 16 vCPUs (AMD EPYC, Intel Xeon).", "RPBE single point on a slab in our DFT code, with a search for lower electronic states, 2 runs (80 to 82 atoms): 34 to 83 s each on 16 vCPUs (AMD EPYC, Intel Xeon).", "rev-vdW-DF2 force constants of an adsorbate by finite differences in our DFT code (82 atoms): 222 s on 16 vCPUs (AMD EPYC)."]}